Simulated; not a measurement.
{"formula": "Li2CuP2O7", "space_group": "C2/c", "property": "relaxed structure and formation energy", "method": {"name": "r²SCAN+U (U = 3 eV on Cu)", "program": "dft", "known_error": "On oxides, oxysalts and halides of mono- and divalent Cu in our tests, each left out of the fit of its elements' energies, it missed measured formation enthalpies by 0.02 eV per atom on average. Its competing phases and elements may have used one too. Put on one zero, their energies agreed within 0.13 meV per atom in nine of ten, but about one magnetic run in fifty ended in another state."}, "notes": ["A learned potential took the relaxation's first steps, and DFT finished it. No distortion of lower symmetry was looked for, except any that an order of spins or orbitals brings, so the crystal may be unstable against one.", "The hull is built from a list of measured and predicted phases of these elements, in the same method. Most of those were relaxed by a learned potential and then loosely by DFT, which in a few left the potential's cell as it was.", "The energies of the metals with a U, and of O₂, F₂ and Cl₂, each have a shift that is fitted to measured formation enthalpies.", "A label such as O1 counts that element's sites, in the structure's order.", "The formation energy is relative to bcc Li, Cu's fitted energy, black P (measured enthalpies usually start from red P or else from white P, which lies higher) and O₂'s fitted energy.", "In our tests on ten oxides and oxychlorides of divalent Cu, the gap in r²SCAN with a U missed measured ones by 0.4 eV on average, and was from 1.0 too narrow to 0.4 too wide.", "r²SCAN+U can choose the wrong magnetic order, or give one to a crystal that really has none."], "caution": "Some of these results are doubtful; see the notes after them.", "structure": {"cell": {"a": 15.31, "b": 4.875, "c": 8.63, "beta": 114.61}, "sites": [["Li", "8f", 0.1887, 0.141, 0.0511], ["Cu", "4a", 0, 0, 0], ["P", "8f", 0.1013, 0.3676, 0.3135], ["O", "4e", 0, 0.532, 0.25], ["O", "8f", 0.0989, 0.1542, 0.4416], ["O", "8f", 0.1021, 0.2292, 0.1548], ["O", "8f", 0.1793, 0.424, 0.8876]], "relaxed_in": "r²SCAN+U (U = 3 eV on Cu)", "before_relaxation": {"source": "a calculated one from the Materials Project", "space_group": "C2/c", "cell": {"a": 15.501, "b": 5.011, "c": 8.784, "beta": 115.6}, "sites": [["Li", "8f", 0.1889, 0.1469, 0.0524], ["Cu", "4a", 0, 0, 0], ["P", "8f", 0.1017, 0.3575, 0.3168], ["O", "4e", 0, 0.5177, 0.25], ["O", "8f", 0.0996, 0.1475, 0.4437], ["O", "8f", 0.1036, 0.2226, 0.1598], ["O", "8f", 0.1795, 0.4366, 0.8931]]}}, "values": {"formation_energy_eV_per_atom": -2.316, "energy_above_hull_meV_per_atom": 0, "band_gap_eV": 2.67, "gap_is_direct": false, "least_direct_gap_eV": 2.71, "density_g_per_cm3": 2.85, "volume_Å3_per_atom": 12.2, "magnetic_order": "antiferromagnetic", "kind_of_order_is_decided_in_this_method": true, "net_moment_μB_per_formula_unit": 0.0, "dimensions_of_bonding": 3, "is_polar": false, "nearest_neighbours_Å": {"P–O": 1.49, "Li–O": 1.89, "Cu–O": 1.93}, "neighbours": {"Li": "4 O (1 at 1.89, 2 at 1.93 and 1 at 1.94 Å) [LiO₄, with angles of 85 to 140°]", "Cu": "4 O (2 at 1.93 and 2 at 1.94 Å) [CuO₄ square, angles 85 to 95°]", "P": "4 O (1 at 1.49, 2 at 1.53 and 1 at 1.62 Å)", "O1": "2 P at 1.62 Å (121° apart)", "O2 and O3": "1 P at 1.53 Å, 1 Cu at 1.93 to 1.94 Å and 1 Li at 1.93 to 1.94 Å", "O4": "1 P at 1.49 Å and 2 Li at 1.89 and 1.93 Å"}, "shortest_distances_of_other_pairs_Å": {"Li–Li": 2.61, "Li–Cu": 2.82}, "lowest_mixture_of_other_formulas": [{"formula": "Li4P2O7", "space_group": "P2_1/c", "share_of_atoms": 0.542, "formation_energy_eV_per_atom": -2.622, "structure_is_from": "the Materials Project"}, {"formula": "Cu2P2O7", "space_group": "C2/c", "share_of_atoms": 0.458, "formation_energy_eV_per_atom": -1.918, "structure_is_from": "the Materials Project"}], "energy_above_that_mixture_meV_per_atom": -16}, "notes_on_the_results": {"notes": ["Learned potentials relaxed some other structures of this formula and put them higher, and DFT didn't calculate them, so one may still be lower. The nearest are in space groups P2_1/c and P-1, and are estimated to lie about 30 and 40 meV per atom higher.", "The relaxed crystal is itself among the listed phases, one from the Materials Project, and the Materials Project or the COD lists a sample in its space group.", "Occupations of the d shells' natural orbitals, out of 1 for each spin, with U = 3 eV on Cu: Cu, majority 1.00 × 3, 0.99, 0.98 and minority 1.00 × 3, 0.98, 0.30.", "The electrons with a U may settle in several states, and this is the lowest that a search found in this cell.", "The band gap is indirect, from the zone-boundary point k = (0.5, 0.5, 0) to the zone-boundary point k = (1, 0, −0.5). The least direct gap lies at the zone-boundary point k = (0.5, 0.5, 0). Here k is in the reciprocal axes of the conventional cell."]}, "run_times": {"relaxation_and_ground_state": ["The learned potential PET-MAD, first guess at the structure, which DFT may not use (24 atoms): 17 s on 4 vCPUs (AMD EPYC).", "r²SCAN+U single point, 4 runs (24 atoms, 36 k-points): from 13 s (light settings) to 21 s (spin-polarised, light settings) on 4 vCPUs (AMD EPYC), summing to 75 s.", "r²SCAN+U single point, 13 runs (spin-polarised): from 8 s (24 atoms, 24 k-points, light settings) to 36 s (24 atoms, 160 k-points) on 16 vCPUs (AMD EPYC), summing to 3.5 min.", "r²SCAN+U search for the lowest filling of the orbitals, 2 runs (24 atoms, spin-polarised, light settings): 13 s (9 k-points) and 57 s (12 k-points) on 4 vCPUs (AMD EPYC).", "r²SCAN+U relaxation (24 atoms, 36 k-points, spin-polarised, 8 steps): 27 s on 16 vCPUs (AMD EPYC).", "r²SCAN+U single point with band energies, 2 runs (24 atoms, 160 k-points, spin-polarised): 37 s (bands at 96 k-points) and 55 s (bands at 146 k-points) on 16 vCPUs (AMD EPYC).", "Together these used 99 vCPU-minutes."]}}